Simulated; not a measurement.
{"step": "MoCp(CO)2(NO)* + O* → Mo(CO)2(NO)* + cyclo[CH(O)CHCHCHCH]*", "covered_by": "O*, 20 in the cell, or 11.4 a nm²", "abbreviations": {"Cp": "cyclopentadienyl, C5H5"}, "face": "Mo(110)", "about": "Part of a network of reactions for the thermal atomic layer deposition of Mo on itself. The slab was cut from the crystal at rev-vdW-DF2's lattice (a = 3.149 Å), and is 6.7 Å thick, with its lowest 50% of atoms held. In rev-vdW-DF2's tests of this slab with Cl, CO and an adatom, a finer k-mesh than the energies' moved an energy of adsorption by up to 0.03 eV (1.5%), a wider cell (where the site was the same) by 0.02 eV (0.8%), and more held layers by 0.02 eV (0.9%), where the percentages are of those energies' mean size. ", "method": "Plane-wave PAW DFT in our DFT code. rev-vdW-DF2 made the structures and vibrations, from starts that learned potentials proposed, and r²SCAN+rVV10, optB88-vdW and RPBE are single points on those structures. optB88-vdW is close kin to rev-vdW-DF2, so their agreement shows little. RPBE has no dispersion, so it binds large fragments too weakly, to the slab and to each other. A star marks what is adsorbed. Energies are electronic, with no zero-point energy unless they say so. PET-MAD ran with D3 dispersion. The slab is Mo100, with its lowest 50 atoms held, in a cell of 1.75 nm² by 25 Å, with a dipole correction. Its k-mesh is 2×2 shifted for structures and 3×3 for energies, which are extrapolated from a Gaussian smearing of 0.2 eV. Each energy had a search for lower electronic states. rev-vdW-DF2's also tested for a magnet, and the other methods have spin only where it found one. In a bond or a structure the slab's atoms are marked (s) and the layer's (l), and z is from the slab's highest atom under the layer alone. Atoms count as bonded within 1.22 times the sum of their covalent radii plus 0.1 Å, and hollows of different stacking aren't told apart. Wavenumbers are with the slab held still, so by the reduced mass the stretch of a bond to one of its atoms is too low, by up to about half where that atom is much the lighter. The layer is held still too, so the stretch of a heavy atom's bond to one of its light atoms can be several times too low. The layer's copies are spectators, and whatever the equation names is added to them. Every structure has that same count, which stay whole on the slab but are arranged anew, and its energy is taken against the layer alone, as its own search arranged it, which needn't be the lowest way. What is added can squeeze the spectators into the rest of a small cell, which can cost more than on a wide face at this coverage. Only a metal atom that is added, bare or in a complex, may bond to spectators, and not if one of its ligands is their like. Any other bond to one counts as another species, and so as another step. Whether such a layer would form, or last at a process's temperature, isn't tested here. Each reactant and product is at its lowest found, in a cell of its own with the whole layer. But MoCp(CO)2(NO)* was sought by landing the free molecule, so a lower form may lie behind a barrier. A path may pass through such a form, and the values still count from the given one.", "the_layer_alone_in_rev-vdW-DF2": {"copies_by_their_bonds": {"O to 3 Mo": 16, "O to 4 Mo": 4}}, "search": "The learned potential PET-MAD began 32 scans, tried tops in 64 further arrangements of the spectators, and refined the lowest. DFT tried 2 of its lowest paths, and a lower one may exist. Moves between sites, of the spectators too, are taken to be faster than the step.", "known_errors": ["Against 15 barriers of small molecules on Ru, Rh, Ir and NiAl, derived from measurements (three are those of functionals that match molecular beams, one of them RPBE), the mean absolute error was 0.41 eV (46% of the mean size) in rev-vdW-DF2, 0.50 (55%) in r²SCAN+rVV10, 0.35 (39%) in optB88-vdW and 0.16 (18%) in RPBE. On average rev-vdW-DF2 put the 7 from the gas 0.56 eV (77%) too low, the 5 splittings on the surface 0.29 eV (31%) too low and the 3 recombinations 0.28 eV (22%) too high. In rev-vdW-DF2, 29 differences between them of over 0.2 eV (0.87 on average) were 58% off, and 86% had the right sign. So rev-vdW-DF2 missed our pass mark (0.2 eV and 25%, with differences under 50% off and 85% right in sign). RPBE met it. Trends between faces are barely tested. No measured case had a halogen, a precursor or a large ligand, or was on Mo or a silicide.", "In all 26 whole reactions that were checked against tabulated enthalpies (of metal halides, carbonyls and RuO₄), all four methods put the way from the gaseous precursor to the film too far uphill, by a mean 1.6 to 1.9 eV a molecule (47% to 57% of the mean size). Their spread doesn't show this error, and how it's shared among the steps is unknown.", "That check is of clean faces. Among spectators only two values were checked, water's binding among O on Ru and CO's barrier to burning among O on Rh (with 0.44 of a layer, against the measured 0.5), and the mean absolute error was 0.18 eV (20% of the mean size) in rev-vdW-DF2, 0.33 (37%) in r²SCAN+rVV10, 0.18 (21%) in optB88-vdW and 0.27 (30%) in RPBE. These are too few for a pass.", "A lower arrangement may exist. A fragment that is no step's reactant has seldom had such a start.", "Of 161 random states and tops on covered faces, a search twice as long from another seed found one lower by over 0.1 eV for 29 (18%), by 1.12 eV at most, and only a higher one for 25. It found one for 1 of the 2 that had none.", "In 14 random cases with no spin in the narrower cells, VASP's r²SCAN+rVV10 gave the saddles' heights over their two ends within 0.008 eV of this program's on average (1.0% of their mean size), and 0.04 eV at worst."], "outcome": "On the lowest proposed path DFT couldn't converge this step's saddle, so the barrier is only an estimate, which may be too high or too low. The top is no stationary point: DFT relaxed it with its reacting coordinates held where PET-MAD's path was highest, and with springs on any other bond within the adsorbate that was about to part. ", "in_rev-vdW-DF2": {"apart": {"MoCp(CO)2(NO)*": "Mo to 3 Mo; C to 2 Mo; O to 1 Mo; N to 2 Mo; O to 2 Mo", "O*": "O to 3 Mo"}, "at_the_top": {"bonds_to_the_slab_Å": {"Mo1–Mo(s)": [2.56, 2.91, 3.15, 3.44], "N16–Mo(s)": [1.96, 2.09], "O17–Mo(s)": [2.08, 2.13], "O18–Mo(s)": [2.2, 2.21, 2.33, 2.51]}, "own_bonds_Å": {"C2–C4": 1.35, "C4–C6": 1.47, "C6–C8": 1.35, "C2–C10": 1.51, "C8–C10": 1.51, "Mo1–C12": 2.0, "C12–O13": 1.16, "Mo1–C14": 1.96, "C14–O15": 1.16, "Mo1–N16": 2.16, "N16–O17": 1.44, "C10–O18": 1.53}, "bader_charge_e": -1.58, "bader_charges_e": {"Mo1": 0.93, "C2": -0.05, "C4": -0.02, "C6": -0.01, "C8": -0.04, "C10": 0.31, "C12": 0.79, "O13": -1.07, "C14": 0.73, "O15": -1.07, "N16": -0.76, "O17": -0.68, "O18": -1.03}, "work_function_eV": {"the_layer_alone": 6.07, "with_it": 5.5}, "to_the_nearest_spectators_Å": ["H9–O(l) 2.25", "H11–O(l) 2.47", "O17–O(l) 2.62"]}}, "notes": ["Some of the clean face's values are from a cell of another width.", "The clean face's top is no saddle."], "doubts": ["Some of these results are doubtful; see the notes after them."], "notes_on_the_results": {"doubts": ["In rev-vdW-DF2 2 of 4 starts of MoCp(CO)2(NO)* on the clean face didn't stay as they were. The lowest of those became MoCpN(CO)2* + O*, 3.82 eV below the given state, which may be short-lived.", "On PET-MAD 39 of 112 starts of MoCp(CO)2(NO)* on the clean face broke up, so it may split as it lands. Its state is only the lowest that stayed whole."]}, "run_times": ["a search for a fragment's layers with the learned potential PET-MAD (137 atoms): 3,365 s on 16 vCPUs (AMD EPYC).", "anneals by molecular dynamics, and relaxations with a learned potential, and not DFT (120 atoms): 127 s on one shared H100.", "relaxations with a learned potential, and not DFT (120 atoms): 2 s on one shared H100.", "rev-vdW-DF2 relaxation of a slab in our DFT code, 5 runs (120 atoms): 97 to 192 s each on 16 vCPUs (AMD EPYC).", "rev-vdW-DF2 single point on a slab in our DFT code, with a search for lower electronic states, 3 runs (120 atoms): 42 to 709 s each on 16 vCPUs (AMD EPYC).", "a search for a fragment's poses with the learned potential PET-MAD (117 atoms): 1,291 s on 16 vCPUs (AMD EPYC).", "a search for a step's saddles with the learned potential PET-MAD, 2 runs (118 to 138 atoms): 4,285 to 4,986 s each on 16 vCPUs (AMD EPYC, Intel Xeon).", "a search for a fragment's poses among spectators with the learned potential PET-MAD (137 atoms): 1,540 s on 16 vCPUs (Intel Xeon).", "rev-vdW-DF2 search for a saddle and its ends in our DFT code, with the learned potential PET-MAD choosing the steps (138 atoms): 9,405 s on 16 vCPUs (AMD EPYC).", "r²SCAN+rVV10 single point on a slab in our DFT code, with a search for lower electronic states, 2 runs (120 to 138 atoms): 326 to 431 s each on 16 vCPUs (AMD EPYC).", "optB88-vdW single point on a slab in our DFT code, with a search for lower electronic states, 2 runs (120 to 138 atoms): 104 to 183 s each on 16 vCPUs (AMD EPYC).", "RPBE single point on a slab in our DFT code, with a search for lower electronic states, 2 runs (120 to 138 atoms): 114 to 283 s each on 16 vCPUs (AMD EPYC, Intel Xeon).", "a run of our DFT code that needed more memory (138 atoms): 316 s on 16 vCPUs (AMD EPYC).", "rev-vdW-DF2 single point on a slab in our DFT code, with a search for lower electronic states (138 atoms): 801 s on 32 vCPUs (Intel Xeon).", "rev-vdW-DF2 force constants of an adsorbate by finite differences in our DFT code, 3 runs (138 atoms): 1,609 to 3,282 s each on 16 vCPUs (AMD EPYC, Intel Xeon)."]}